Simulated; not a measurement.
{"material": "amorphous Al₂Ba₂O₅ on monolayer MoS₂", "family": "amorphous insulators on monolayer channels", "design": {"channel": "MoS2", "host": "Al", "guest": "Ba", "share": 0.5, "nitrogen": 0}, "what": "one periodic stack of amorphous Al₂Ba₂O₅ and monolayer MoS₂, with two interfaces", "formula": "Al26Ba26Mo12H8O69S24", "method": "A stack is periodic, with one perfect trigonal prismatic sheet of 12 formula units between the two faces of a film of the insulator. The film was melted and quenched alone by the learned potential PET-MAD, with every mass set to 25 u, and four hydrogens on each face, which extra anions balance (two H₂O in an oxide). Restraints kept it within 21 Å, the anions apart, and each hydrogen on an anion near its face. That potential, with D3's dispersion, laid the sheet on the film and set the stack's height. Then r²SCAN+rVV10 relaxed its atoms for up to about eight steps at Γ, and r²SCAN at one other k-point lined up the sheet and the film's middle by the potentials at their atoms. The insulator's edges are medians over 6 cells of the glass alone, which PET-MAD quenched and r²SCAN relaxed. They are from PBE0 with 1/ε∞ of exact exchange, in one snapshot of PET-MAD's zero-point and 300 K vibrations. The sheet is cut from the 2H crystal, as r²SCAN+rVV10 relaxes that. Its edges are the free sheet's in HSE06, each moved as spin–orbit coupling moves r²SCAN's. The code is our DFT code, but for the crystal, the spin–orbit shifts and the glass's ε∞, which are VASP's.", "check_against_measurements": {"summary": "This method failed its check, against 20 barriers for holes by photoemission on MoS₂ and WS₂ of one or more layers. A change of insulator was 1.31 eV off (root mean square), where 0.5 was allowed and predicting no change gives 1.28. The values were 1.0 eV off, and the worst, one each of TiO₂ and ZnO, 2.5 eV. Three changes of channel on silica were 0.95 eV off, against 0.57. Six conduction edges by internal photoemission were from 0.4 eV too low to 1.4 eV too high. These figures are from before hydrogen was tethered to the anions in the melt. The channel's gap, which the barrier for electrons subtracts, is unchecked, as are the density, the permittivity and the bonds.", "properties": {}}, "caveats": ["The barriers rest on the dipoles of the film's faces, which the potential and the assumed amount of hydrogen set, and the standard errors leave that out. The potential feels no long-range field, and nothing keeps a film unpolarised. So a stack's barriers are for the film's middle, between faces whose own can differ by 2 eV. An insulator that is grown on a sheet may meet it quite differently, and its screening of the sheet's gap isn't included.", "A stack has a gap if r²SCAN gives it over 0.3 eV at its one k-point. The others are averaged in, and the mean is unsound if they are the majority.", "By our own rule, a cell is partly crystallised if its cations' strongest Bragg peak is over half a perfect crystal's. Glassy ones have 0.15 to 0.4 of it, and some lie between.", "The hybrid's gaps of these glasses can miss those of real films by about 2 eV either way. Silica's is 9.9 eV against a measured 8.9 (Afanas'ev and Stesmans, 2000).", "The quick quench leaves defects in some films, such as molecules of water, or silicon with under four anions."], "against_photoemission": "This very pair wasn't compared. In the check's Al₂O₃ on monolayer MoS₂, the insulator's conduction edge over the channel's valence edge is 0.31 eV above one group's measured value, and the barrier for holes is 0.61 eV below one group's measured value. In the check's Al₂O₃ on multilayer MoS₂, the barrier for holes is within 0.1 eV of the median of 2 series of measurements (whose values span 0.0 eV). In the check's Al₀.₅₇Hf₀.₄₃O₁.₇₂ on multilayer MoS₂, the barrier for holes is 0.18 eV below one group's measured value. In the check's Al₀.₇₁Hf₀.₂₉O₁.₆₅ on multilayer MoS₂, the barrier for holes is 0.25 eV below one group's measured value. This design may miss by another amount.", "this_stack": {"electron_barrier_ev": null, "hole_barrier_ev": null, "r2scan_gap_at_one_k_point_ev": 0.108}, "mean_of_all_stacks": {"electron_barrier_ev": null, "hole_barrier_ev": null, "percent_with_a_gap": 31.25}, "partly_crystallised": false, "strongest_bragg_peak_of_the_cations": 0.167, "closest_pair_across_without_hydrogen": {"atoms": "S–O", "angstrom": 2.91}, "hydrogens_on_no_anion": 0, "oxygens_with_two_or_more_hydrogens": 0, "quench_ps": 13.8, "structure_from_learned_potential": {"lattice_angstrom": [[11.0, 0.0, 0.0], [-5.5, 9.526, 0.0], [0.0, 0.0, 27.532]], "sites_fractional": [["Mo", 0.174, 0.6514, 0.057], ["S", 0.8413, 0.319, 0.0001], ["S", 0.8404, 0.3161, 0.1137], ["Mo", 0.34, 0.9834, 0.0565], ["S", 0.0066, 0.6503, 0.0009], ["S", 0.0082, 0.6517, 0.1138], ["Mo", 0.1722, 0.15, 0.0565], ["S", 0.8398, 0.8149, 0.0005], ["S", 0.8415, 0.8194, 0.1136], ["Mo", 0.3401, 0.4849, 0.0572], ["S", 0.0076, 0.1518, 0.9998], ["S", 0.0059, 0.1506, 0.1125], ["Mo", 0.5071, 0.8175, 0.0559], ["S", 0.1737, 0.4847, 0.0008], ["S", 0.1729, 0.4846, 0.1134], ["Mo", 0.5059, 0.3159, 0.0579], ["S", 0.173, 0.9837, 0.0002], ["S", 0.1737, 0.9843, 0.1129], ["Mo", 0.6748, 0.6512, 0.0582], ["S", 0.3407, 0.3184, 0.0011], ["S", 0.3374, 0.317, 0.1131], ["Mo", 0.8408, 0.9837, 0.0557], ["S", 0.5096, 0.6502, 0.0013], ["S", 0.5071, 0.6524, 0.1136], ["Mo", 0.6747, 0.1507, 0.0562], ["S", 0.3393, 0.8168, 0.9999], ["S", 0.3418, 0.8185, 0.1128], ["Mo", 0.8426, 0.4835, 0.0579], ["S", 0.5066, 0.1512, 0.0003], ["S", 0.5075, 0.1488, 0.1132], ["Mo", 0.0069, 0.8172, 0.057], ["S", 0.6753, 0.4823, 0.0034], ["S", 0.6747, 0.4838, 0.1144], ["Mo", 0.0063, 0.3173, 0.0567], ["S", 0.6741, 0.9842, 0.9991], ["S", 0.6743, 0.9827, 0.1108], ["Al", 0.7949, 0.1173, 0.2608], ["Ba", 0.613, 0.5431, 0.8963], ["O", 0.4851, 0.7045, 0.3263], ["Ba", 0.6749, 0.2706, 0.3861], ["Al", 0.5615, 0.8919, 0.3164], ["Al", 0.5843, 0.4368, 0.2647], ["O", 0.7493, 0.6575, 0.6355], ["O", 0.93, 0.3082, 0.2565], ["O", 0.3673, 0.5895, 0.8936], ["O", 0.6696, 0.1977, 0.7454], ["O", 0.5508, 0.1726, 0.4772], ["Ba", 0.8509, 0.7527, 0.805], ["O", 0.7399, 0.9712, 0.3023], ["O", 0.6816, 0.5327, 0.7291], ["O", 0.2551, 0.7295, 0.3617], ["Ba", 0.0743, 0.5081, 0.4213], ["Ba", 0.6522, 0.2381, 0.843], ["O", 0.9078, 0.4575, 0.3268], ["Ba", 0.0863, 0.1805, 0.4957], ["Ba", 0.9646, 0.9059, 0.6207], ["O", 0.8835, 0.7082, 0.5358], ["O", 0.3586, 0.4216, 0.7332], ["O", 0.3604, 0.8558, 0.6482], ["O", 0.9529, 0.18, 0.7631], ["O", 0.9984, 0.5267, 0.5169], ["Ba", 0.3831, 0.7337, 0.5205], ["Al", 0.782, 0.7809, 0.5158], ["O", 0.5396, 0.5527, 0.8128], ["O", 0.3279, 0.9115, 0.4414], ["Al", 0.3655, 0.2178, 0.3393], ["Ba", 0.6654, 0.3565, 0.6478], ["Al", 0.4286, 0.7414, 0.648], ["O", 0.2864, 0.3214, 0.3432], ["Ba", 0.1328, 0.1276, 0.7301], ["Ba", 0.6261, 0.4331, 0.5136], ["O", 0.9925, 0.7042, 0.443], ["Ba", 0.7278, 0.9931, 0.7138], ["O", 0.074, 0.0798, 0.8261], ["Al", 0.8155, 0.6693, 0.6945], ["O", 0.4269, 0.7168, 0.436], ["O", 0.4799, 0.9852, 0.8851], ["O", 0.6096, 0.9709, 0.5298], ["O", 0.2484, 0.5751, 0.79], ["Ba", 0.9407, 0.3994, 0.74], ["O", 0.7626, 0.9391, 0.82], ["O", 0.0254, 0.2961, 0.3536], ["O", 0.0157, 0.1567, 0.6535], ["Al", 0.0302, 0.4082, 0.3085], ["Al", 0.5209, 0.4501, 0.7607], ["Al", 0.6022, 0.6307, 0.6011], ["Al", 0.3964, 0.8328, 0.4033], ["O", 0.839, 0.9391, 0.5481], ["Ba", 0.4769, 0.5417, 0.3976], ["O", 0.2204, 0.0054, 0.6095], ["O", 0.7491, 0.0734, 0.6206], ["O", 0.4499, 0.0664, 0.5726], ["O", 0.198, 0.5231, 0.2875], ["Al", 0.8026, 0.366, 0.2754], ["O", 0.5489, 0.9625, 0.3725], ["O", 0.865, 0.766, 0.3613], ["O", 0.7374, 0.287, 0.551], ["Al", 0.6974, 0.9435, 0.5774], ["O", 0.4663, 0.2715, 0.7754], ["O", 0.6768, 0.0568, 0.2099], ["Al", 0.2681, 0.9884, 0.549], ["Al", 0.5979, 0.1227, 0.5317], ["Al", 0.3136, 0.5558, 0.7331], ["O", 0.434, 0.2803, 0.8887], ["O", 0.4335, 0.1324, 0.682], ["O", 0.1763, 0.8087, 0.5364], ["Al", 0.148, 0.2669, 0.3853], ["Al", 0.3805, 0.0861, 0.4532], ["Ba", 0.8417, 0.803, 0.2761], ["O", 0.7446, 0.4629, 0.2443], ["O", 0.5072, 0.4465, 0.6017], ["Ba", 0.2631, 0.3723, 0.8368], ["O", 0.0626, 0.0944, 0.4064], ["Ba", 0.4491, 0.0755, 0.241], ["Al", 0.3755, 0.0159, 0.6337], ["Ba", 0.2608, 0.009, 0.8514], ["O", 0.3327, 0.6097, 0.6055], ["Ba", 0.4904, 0.7962, 0.8265], ["O", 0.087, 0.7643, 0.8223], ["O", 0.2606, 0.0853, 0.298], ["O", 0.3875, 0.1664, 0.3975], ["O", 0.4535, 0.7201, 0.7111], ["O", 0.5336, 0.3306, 0.316], ["O", 0.686, 0.1879, 0.2894], ["Al", 0.8313, 0.6815, 0.4181], ["O", 0.7998, 0.4963, 0.8624], ["O", 0.8843, 0.8443, 0.7166], ["O", 0.4487, 0.3325, 0.2209], ["O", 0.3935, 0.9888, 0.7775], ["O", 0.0038, 0.3028, 0.5678], ["O", 0.5909, 0.5979, 0.269], ["Ba", 0.7991, 0.9955, 0.4059], ["Al", 0.0163, 0.6946, 0.5061], ["O", 0.9356, 0.2381, 0.8604], ["O", 0.8963, 0.2612, 0.4682], ["Ba", 0.2009, 0.7679, 0.7381], ["O", 0.1784, 0.5153, 0.6923], ["Ba", 0.1364, 0.9029, 0.3737], ["Al", 0.9164, 0.2225, 0.6234], ["O", 0.613, 0.6674, 0.538], ["O", 0.2726, 0.0916, 0.5006], ["Al", 0.905, 0.3404, 0.5242], ["O", 0.8922, 0.3485, 0.6532], ["O", 0.9293, 0.0677, 0.2343], ["O", 0.7821, 0.7874, 0.4532], ["O", 0.4148, 0.852, 0.2777], ["Ba", 0.2654, 0.3707, 0.631], ["O", 0.2185, 0.3824, 0.435], ["O", 0.6976, 0.5059, 0.4251], ["Ba", 0.1937, 0.2777, 0.2547], ["Ba", 0.0477, 0.5739, 0.8742], ["Al", 0.3185, 0.6877, 0.3092], ["Ba", 0.0792, 0.5892, 0.6165], ["O", 0.5974, 0.7943, 0.6185], ["Al", 0.4901, 0.1427, 0.7435], ["O", 0.9585, 0.6407, 0.6911], ["Al", 0.9228, 0.0969, 0.8196], ["H", 0.9289, 0.0776, 0.1996], ["H", 0.5373, 0.6298, 0.29], ["H", 0.4739, 0.371, 0.1887], ["H", 0.6586, 0.9686, 0.1969], ["H", 0.4924, 0.9736, 0.919], ["H", 0.3565, 0.6029, 0.9274], ["H", 0.4151, 0.2502, 0.9221], ["H", 0.925, 0.2121, 0.8942]]}, "structure_after_r2scan": {"lattice_angstrom": [[11.0, 0.0, 0.0], [-5.5, 9.526, 0.0], [0.0, 0.0, 27.532]], "sites_fractional": [["Mo", 0.137, 0.5876, 0.059], ["S", 0.8035, 0.2544, 0.0019], ["S", 0.8038, 0.2536, 0.116], ["Mo", 0.3035, 0.9207, 0.0589], ["S", 0.9704, 0.5869, 0.0021], ["S", 0.9708, 0.5876, 0.1159], ["Mo", 0.1358, 0.0864, 0.0584], ["S", 0.8038, 0.7534, 0.0022], ["S", 0.804, 0.7545, 0.1155], ["Mo", 0.3029, 0.4203, 0.0588], ["S", 0.9695, 0.0876, 0.0017], ["S", 0.9691, 0.0868, 0.1147], ["Mo", 0.4702, 0.754, 0.0584], ["S", 0.1367, 0.421, 0.002], ["S", 0.1365, 0.4206, 0.1157], ["Mo", 0.4695, 0.2537, 0.0596], ["S", 0.1372, 0.9202, 0.0019], ["S", 0.1367, 0.9207, 0.1155], ["Mo", 0.6372, 0.5869, 0.0593], ["S", 0.303, 0.2537, 0.0024], ["S", 0.3004, 0.2524, 0.1153], ["Mo", 0.8025, 0.9203, 0.0583], ["S", 0.4706, 0.5864, 0.0025], ["S", 0.4699, 0.5874, 0.1156], ["Mo", 0.6378, 0.088, 0.059], ["S", 0.303, 0.7544, 0.002], ["S", 0.3042, 0.7542, 0.1156], ["Mo", 0.8048, 0.4204, 0.0592], ["S", 0.4702, 0.0883, 0.0027], ["S", 0.4708, 0.087, 0.1158], ["Mo", 0.9707, 0.7536, 0.0588], ["S", 0.6369, 0.4185, 0.0034], ["S", 0.6378, 0.4207, 0.1161], ["Mo", 0.9696, 0.2544, 0.0587], ["S", 0.6364, 0.9212, 0.0016], ["S", 0.6363, 0.9197, 0.1149], ["Al", 0.8037, 0.1351, 0.2611], ["Ba", 0.634, 0.5519, 0.8975], ["O", 0.4896, 0.7213, 0.3272], ["Ba", 0.691, 0.3005, 0.3853], ["Al", 0.5719, 0.9098, 0.3196], ["Al", 0.5873, 0.4526, 0.2611], ["O", 0.7221, 0.6719, 0.6399], ["O", 0.9373, 0.3272, 0.2557], ["O", 0.3479, 0.6047, 0.892], ["O", 0.6927, 0.2098, 0.7503], ["O", 0.5675, 0.1908, 0.4744], ["Ba", 0.8584, 0.7648, 0.8052], ["O", 0.7481, 0.9916, 0.3034], ["O", 0.7037, 0.5502, 0.7331], ["O", 0.2624, 0.758, 0.3599], ["Ba", 0.0989, 0.5419, 0.4235], ["Ba", 0.6733, 0.2502, 0.8428], ["O", 0.9091, 0.4825, 0.3216], ["Ba", 0.1022, 0.205, 0.4983], ["Ba", 0.9778, 0.8898, 0.6135], ["O", 0.8655, 0.7022, 0.5356], ["O", 0.3816, 0.4456, 0.7338], ["O", 0.3616, 0.8558, 0.6422], ["O", 0.9705, 0.1926, 0.7595], ["O", 0.0176, 0.5535, 0.5174], ["Ba", 0.3993, 0.7633, 0.5256], ["Al", 0.7743, 0.7882, 0.5164], ["O", 0.5547, 0.5593, 0.8157], ["O", 0.3296, 0.9337, 0.4429], ["Al", 0.375, 0.2416, 0.3402], ["Ba", 0.6957, 0.3813, 0.6408], ["Al", 0.4528, 0.7622, 0.6511], ["O", 0.2976, 0.3461, 0.3457], ["Ba", 0.1241, 0.1082, 0.7267], ["Ba", 0.6133, 0.4415, 0.5106], ["O", 0.9949, 0.7265, 0.445], ["Ba", 0.7461, 0.0135, 0.707], ["O", 0.0867, 0.093, 0.8243], ["Al", 0.8162, 0.6835, 0.6927], ["O", 0.3978, 0.7215, 0.4401], ["O", 0.4858, 0.9947, 0.8837], ["O", 0.6373, 0.9965, 0.5238], ["O", 0.2566, 0.5876, 0.7888], ["Ba", 0.9589, 0.4126, 0.7401], ["O", 0.776, 0.9556, 0.8195], ["O", 0.0444, 0.3358, 0.3533], ["O", 0.0242, 0.1586, 0.6482], ["Al", 0.0376, 0.439, 0.3068], ["Al", 0.5387, 0.4623, 0.7619], ["Al", 0.5767, 0.6349, 0.6009], ["Al", 0.3951, 0.8515, 0.4051], ["O", 0.8518, 0.9514, 0.5476], ["Ba", 0.4845, 0.5696, 0.4005], ["O", 0.2503, 0.0443, 0.6118], ["O", 0.7638, 0.112, 0.6142], ["O", 0.4626, 0.0689, 0.5684], ["O", 0.2033, 0.5544, 0.2837], ["Al", 0.8052, 0.3801, 0.2722], ["O", 0.5558, 0.9738, 0.3767], ["O", 0.8708, 0.7828, 0.3627], ["O", 0.7493, 0.3129, 0.5485], ["Al", 0.7175, 0.9724, 0.5756], ["O", 0.4832, 0.2818, 0.7733], ["O", 0.6945, 0.0717, 0.2064], ["Al", 0.2826, 0.0178, 0.5496], ["Al", 0.6171, 0.1436, 0.5287], ["Al", 0.3322, 0.577, 0.7329], ["O", 0.4456, 0.2927, 0.8902], ["O", 0.4766, 0.1455, 0.6786], ["O", 0.1624, 0.8391, 0.5407], ["Al", 0.155, 0.2917, 0.3865], ["Al", 0.3953, 0.1111, 0.453], ["Ba", 0.8494, 0.8296, 0.2799], ["O", 0.7351, 0.4581, 0.2363], ["O", 0.5191, 0.4477, 0.5952], ["Ba", 0.2771, 0.3856, 0.8351], ["O", 0.0642, 0.1182, 0.4066], ["Ba", 0.4575, 0.1026, 0.2457], ["Al", 0.3983, 0.029, 0.631], ["Ba", 0.2798, 0.0292, 0.8442], ["O", 0.399, 0.6124, 0.6136], ["Ba", 0.5038, 0.8171, 0.8212], ["O", 0.1001, 0.7802, 0.8156], ["O", 0.2664, 0.1073, 0.3], ["O", 0.4018, 0.1919, 0.3977], ["O", 0.4728, 0.7487, 0.715], ["O", 0.5392, 0.3465, 0.3126], ["O", 0.6933, 0.2031, 0.2891], ["Al", 0.8335, 0.6997, 0.4191], ["O", 0.8173, 0.5078, 0.867], ["O", 0.901, 0.8579, 0.717], ["O", 0.4423, 0.3526, 0.2193], ["O", 0.4075, 0.9979, 0.7727], ["O", 0.022, 0.3323, 0.5662], ["O", 0.6026, 0.6177, 0.2659], ["Ba", 0.8003, 0.0286, 0.4184], ["Al", 0.0135, 0.7114, 0.5077], ["O", 0.953, 0.2574, 0.8562], ["O", 0.9084, 0.2844, 0.4677], ["Ba", 0.208, 0.7835, 0.7315], ["O", 0.204, 0.5459, 0.6903], ["Ba", 0.1394, 0.9277, 0.3766], ["Al", 0.9379, 0.2416, 0.6209], ["O", 0.6032, 0.6855, 0.5383], ["O", 0.2974, 0.1284, 0.5019], ["Al", 0.9185, 0.3663, 0.523], ["O", 0.92, 0.3654, 0.655], ["O", 0.942, 0.0889, 0.2368], ["O", 0.7724, 0.7969, 0.4537], ["O", 0.4339, 0.8787, 0.2775], ["Ba", 0.2905, 0.3594, 0.6378], ["O", 0.2297, 0.4011, 0.4374], ["O", 0.7011, 0.5232, 0.423], ["Ba", 0.1965, 0.2997, 0.2596], ["Ba", 0.0819, 0.5934, 0.8656], ["Al", 0.3276, 0.7138, 0.3081], ["Ba", 0.1015, 0.5961, 0.6147], ["O", 0.6164, 0.8402, 0.6191], ["Al", 0.5149, 0.1566, 0.7418], ["O", 0.9578, 0.6583, 0.6755], ["Al", 0.9369, 0.1116, 0.8168], ["H", 0.9322, 0.0902, 0.202], ["H", 0.5472, 0.6446, 0.2876], ["H", 0.4655, 0.3971, 0.188], ["H", 0.6356, 0.971, 0.2085], ["H", 0.4994, 0.9782, 0.9171], ["H", 0.3631, 0.6274, 0.9259], ["H", 0.4222, 0.2519, 0.9222], ["H", 0.9424, 0.2344, 0.8903]]}, "definitions": "The barrier for holes is the channel's valence edge less the insulator's, and that for electrons is the insulator's conduction edge less the channel's. By our own rule, the glass's valence edge passes over one filled level for every 20 anions, which in oxides usually puts it 0.2 to 0.7 eV under the highest, and with nitrogen can put it further. Its conduction edge passes over up to as many empty levels that are spread over fewer than ten atoms.", "notes_on_the_results": {"why_null": "Most of this design's stacks have no gap, so charge can cross their interfaces and pin the line-up. The mean barriers are left null, as are those of each stack with no gap."}, "run_times": ["r²SCAN and HSE06 on the channel in our DFT code, 2 runs (3 to 12 atoms): 8 to 30 s each on 16 vCPUs (AMD EPYC, Intel Xeon).", "melt, quench and vibrations of the glass with PET-MAD, 6 runs (108 atoms): 2,791 to 3,076 s each on 4 vCPUs (AMD EPYC).", "r²SCAN relaxation of the glass in our DFT code, 6 runs (108 atoms): 156 to 1,293 s each on 16 vCPUs (AMD EPYC, Intel Xeon).", "levels of the glass in our DFT code, once with HSE06 and twice with dielectric-dependent PBE0, 6 runs (108 atoms): 213 to 535 s each on 16 vCPUs (AMD EPYC, Intel Xeon).", "melt and quench of the film with PET-MAD, 16 runs (129 atoms): 1,445 to 2,740 s each on 4 vCPUs (AMD EPYC, Intel Xeon).", "relaxation of the sheet on the film with PET-MAD and D3, 16 runs (165 atoms): 342 to 574 s each on 4 vCPUs (AMD EPYC).", "r²SCAN+rVV10 relaxation of the stack in our DFT code, 16 runs (165 atoms): 87 to 425 s each on 16 vCPUs (AMD EPYC, Intel Xeon)."]}